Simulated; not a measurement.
{"material": "amorphous Zn₅₆In₄₄ oxide", "family": "amorphous oxide semiconductors", "design": {"base": "In", "second": "Zn", "second_percent": 56, "third": null, "third_percent": 0, "fourth": null, "fourth_percent": 0}, "nominal_atomic_percent": {"In": 19.82, "O": 54.95, "Zn": 25.23}, "method": "One cell of this glass, which learned potentials quenched from the melt and DFT then relaxed. One cell's values scatter about the glass's. Springs kept the hot anions from pairing. So fast a quench leaves more disorder than a real glass has, and the composition may really crystallise or unmix. VASP then calculated the cells in r²SCAN+rVV10 at one k-point, without spin. A cell counts as relaxed if no force is over 0.15 eV/Å. A learned potential proposes how the ions follow a strain or a field, and directions in which it slides are pinned. That can leave one cell's modulus a fifth too high. The moduli are Voigt's averages, an upper bound. Neighbours are counted within 1.32 times the cation's usual distance to its three nearest anions, and their means are over the cations. The mean bond length averages each kind of bond's median. The formation energy is from the elements' crystals and molecules, whose runs had their own cutoff and k-meshes, with no correction. The electrons' responses are plain r²SCAN's. ε∞ is from our DFT code, by perturbation theory on a 3×3×3 mesh, with the cells as VASP had relaxed them. The ions' part of κ is VASP's, with Born charges from a finite field at one k-point. The spectrum is VASP's, of independent electrons on a 3×3×3 mesh, with the empty bands raised by HSE06's shift. Tauc's line is fitted where α is 30,000 to 200,000 per cm, and no gap is given where it ends well below the cells' lowest transitions. The index is at 633 nm, from our DFT code's ε∞, with that spectrum's dispersion.", "check_against_measurements": {"summary": "Against measurements on dense films and bulk glasses of oxides and oxynitrides, this method's mean error, and its root-mean-square error in a change, were: density 1% low and 5% (45 cases); Young's modulus 18% low and 21% (29 cases); index 1% high and 3% (34 cases); dielectric constant κ 3% low and 37% (76 cases); Tauc gap 13% low and 23% (31 cases, and 1 with no value). Over amorphous materials of all sorts, they were 1% high and 2% for 50 bond lengths, and 1% high and 13% for 53 coordination numbers. No formation energy or thermal conductivity was compared. Those cases had ε∞ from VASP's finite field at one k-point, so the index and κ with our DFT code's ε∞ haven't been compared with measurements.", "properties": {"density": {"bar": "met", "least_change_taken_as_resolved": "12%"}, "Young's modulus": {"bar": "missed, with an error in a change of 21% (23% among films), against a bar of 11% and 64% for predicting no change", "least_change_taken_as_resolved": "26%"}, "refractive index": {"bar": "missed, with an error in a change of 4.1% among films, against a bar of 3.5% and 19% for predicting no change", "least_change_taken_as_resolved": "7%"}, "dielectric constant κ": {"bar": "missed, with an error in a change of 37% (45% among films), against a bar of 15% and 90% for predicting no change", "least_change_taken_as_resolved": "57%"}, "mean bond length": {"bar": "missed, with an error in a change of 2.7% among films, against a bar of 2% and 22% for predicting no change", "least_change_taken_as_resolved": "4%"}, "mean coordination number": {"bar": "missed, with an error in a change of 13% (15% among films), against a bar of 10% and 69% for predicting no change", "least_change_taken_as_resolved": "17%"}}}, "atoms_in_the_cell": {"In": 20, "O": 55, "Zn": 25}, "density_g_per_cm3": 6.306, "youngs_modulus_gpa": 106.965, "mean_coordination": 4.822, "mean_bond_length_angstrom": 2.074, "formation_energy_ev_per_atom": -1.65, "static_dielectric_constant": 15.247, "refractive_index": 2.216, "bulk_modulus_gpa": 114.284, "shear_modulus_gpa": 39.793, "electronic_dielectric_constant": 4.527, "hse06_gap_between_levels_at_gamma_ev": 2.107, "failures": [], "structure_from_the_learned_potential": {"cubic_cell_side_angstrom": 10.856, "positions_angstrom": {"In": [[5.876, 8.816, 7.79], [2.619, 4.789, 10.125], [6.651, 3.249, 5.024], [7.838, 0.306, 10.406], [10.487, 5.403, 8.863], [3.537, 8.147, 4.855], [2.706, 1.201, 4.407], [0.612, 4.011, 2.167], [10.235, 3.278, 5.439], [2.531, 9.886, 1.772], [10.338, 2.321, 10.139], [7.484, 4.4, 8.04], [8.462, 7.667, 9.927], [5.687, 6.334, 10.641], [0.907, 6.496, 6.212], [0.126, 9.196, 4.378], [3.987, 5.796, 7.345], [5.297, 2.72, 9.968], [9.418, 6.157, 3.648], [10.406, 10.705, 7.788]], "O": [[0.22, 4.515, 6.931], [7.899, 7.69, 3.124], [5.95, 1.01, 0.298], [9.652, 2.105, 3.799], [1.64, 8.485, 5.72], [6.211, 10.266, 3.18], [9.487, 10.255, 3.137], [1.544, 2.485, 5.656], [8.006, 9.299, 0.492], [5.875, 5.028, 6.617], [1.29, 6.678, 8.272], [2.97, 0.213, 0.127], [1.779, 8.491, 0.222], [5.334, 7.401, 4.03], [8.97, 1.042, 8.806], [2.521, 3.308, 3.123], [6.259, 2.624, 8.067], [10.009, 7.332, 5.383], [5.064, 5.596, 1.783], [3.868, 6.327, 9.545], [4.663, 2.253, 5.324], [9.046, 3.912, 9.568], [3.266, 3.979, 8.054], [2.748, 8.193, 2.929], [10.358, 6.902, 10.478], [6.58, 10.571, 8.703], [8.328, 3.299, 6.331], [0.753, 2.126, 1.187], [0.213, 4.82, 4.138], [9.392, 4.48, 1.917], [6.437, 4.454, 10.051], [7.584, 6.443, 0.74], [4.299, 7.777, 6.784], [3.728, 10.343, 5.478], [6.56, 7.469, 9.141], [6.645, 2.642, 2.997], [4.896, 8.271, 0.729], [10.081, 10.527, 5.803], [8.692, 6.179, 8.062], [9.561, 8.835, 8.474], [3.753, 0.816, 2.604], [0.717, 1.562, 8.553], [9.017, 1.541, 0.824], [2.807, 5.814, 5.514], [1.292, 10.761, 3.306], [1.363, 9.825, 8.393], [7.496, 5.212, 4.223], [10.635, 7.676, 2.658], [1.925, 5.416, 1.253], [3.918, 1.453, 8.788], [4.05, 9.393, 8.784], [0.854, 3.937, 9.727], [3.731, 3.339, 0.372], [7.145, 0.844, 5.615], [7.128, 8.236, 6.135]], "Zn": [[3.72, 4.356, 2.112], [7.408, 1.147, 7.52], [0.854, 7.069, 1.18], [4.409, 2.467, 7.215], [9.111, 8.747, 2.01], [4.795, 10.83, 9.826], [8.89, 7.802, 6.914], [5.417, 0.311, 5.051], [6.434, 6.443, 5.443], [5.645, 1.165, 2.31], [2.815, 9.399, 7.186], [2.223, 0.531, 9.236], [8.313, 4.735, 0.273], [1.499, 3.138, 7.681], [8.736, 0.465, 4.618], [4.219, 7.238, 2.281], [0.634, 8.234, 9.326], [6.325, 9.218, 1.554], [2.726, 1.848, 1.185], [6.859, 8.83, 4.296], [3.408, 8.201, 10.118], [2.229, 4.161, 4.833], [10.559, 0.898, 2.401], [8.431, 2.764, 2.338], [6.775, 6.116, 2.616]]}}, "structure_relaxed_by_dft": {"cubic_cell_side_angstrom": 10.82, "positions_angstrom": {"In": [[5.85, 8.809, 7.755], [2.607, 4.776, 10.111], [6.624, 3.253, 5.021], [7.806, 0.312, 10.372], [10.456, 5.383, 8.834], [3.521, 8.091, 4.839], [2.695, 1.195, 4.383], [0.614, 3.983, 2.189], [10.216, 3.252, 5.435], [2.561, 9.837, 1.772], [10.305, 2.319, 10.121], [7.46, 4.392, 8.011], [8.43, 7.644, 9.884], [5.662, 6.323, 10.608], [0.902, 6.461, 6.181], [0.123, 9.165, 4.358], [3.978, 5.781, 7.342], [5.261, 2.72, 9.905], [9.382, 6.136, 3.636], [10.371, 10.68, 7.758]], "O": [[0.233, 4.492, 6.922], [7.872, 7.674, 3.108], [5.932, 1.034, 0.29], [9.632, 2.112, 3.777], [1.629, 8.449, 5.699], [6.212, 10.258, 3.172], [9.442, 10.218, 3.122], [1.525, 2.446, 5.651], [7.981, 9.27, 0.476], [5.853, 5.006, 6.589], [1.305, 6.649, 8.242], [2.978, 0.19, 0.12], [1.75, 8.479, 0.229], [5.319, 7.385, 4.002], [8.949, 1.05, 8.786], [2.515, 3.263, 3.136], [6.233, 2.621, 8.017], [9.973, 7.307, 5.362], [5.052, 5.555, 1.773], [3.844, 6.317, 9.528], [4.623, 2.266, 5.272], [9.009, 3.897, 9.534], [3.275, 3.963, 8.052], [2.71, 8.137, 2.924], [10.32, 6.868, 10.445], [6.567, 10.545, 8.672], [8.315, 3.286, 6.318], [0.753, 2.112, 1.18], [0.221, 4.811, 4.144], [9.367, 4.479, 1.921], [6.404, 4.449, 10.008], [7.553, 6.441, 0.735], [4.306, 7.742, 6.755], [3.712, 10.298, 5.458], [6.524, 7.453, 9.101], [6.599, 2.673, 2.987], [4.858, 8.261, 0.747], [10.03, 10.493, 5.776], [8.664, 6.169, 8.031], [9.53, 8.824, 8.457], [3.753, 0.78, 2.597], [0.711, 1.556, 8.533], [8.979, 1.538, 0.831], [2.816, 5.795, 5.501], [1.293, 10.714, 3.29], [1.352, 9.789, 8.354], [7.476, 5.198, 4.223], [10.603, 7.648, 2.659], [1.934, 5.384, 1.276], [3.897, 1.441, 8.741], [4.034, 9.368, 8.748], [0.846, 3.926, 9.72], [3.718, 3.316, 0.373], [7.105, 0.877, 5.579], [7.11, 8.238, 6.117]], "Zn": [[3.732, 4.296, 2.124], [7.402, 1.156, 7.485], [0.853, 7.033, 1.181], [4.392, 2.437, 7.164], [9.092, 8.714, 1.977], [4.78, 10.79, 9.805], [8.869, 7.797, 6.886], [5.392, 0.308, 5.0], [6.416, 6.438, 5.432], [5.632, 1.182, 2.281], [2.805, 9.389, 7.147], [2.216, 0.521, 9.206], [8.292, 4.733, 0.276], [1.516, 3.119, 7.672], [8.688, 0.472, 4.581], [4.176, 7.179, 2.269], [0.63, 8.208, 9.295], [6.319, 9.17, 1.566], [2.721, 1.823, 1.171], [6.858, 8.823, 4.288], [3.378, 8.185, 10.08], [2.25, 4.128, 4.851], [10.524, 0.881, 2.383], [8.389, 2.761, 2.333], [6.74, 6.099, 2.619]]}}, "run_times": ["r²SCAN response to a field in our DFT code, 4 runs (100 to 102 atoms): 28 to 34 s each on one H100."]}